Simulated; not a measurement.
{"formula": "Tl2TeSe4", "space_group": "C2/m", "property": "refractive index and optical absorption", "method": {"name": "r²SCAN+rVV10 by independent particles, moved to HSE06's gap, without excitons, local fields, phonons or spin–orbit coupling", "program": "dft", "known_error": "In our tests on 54 crystals with direct gaps over 1.2 eV, it missed the refractive index measured below the gap by 3% on average, while Abbe numbers were about a quarter too high, and absorption near the edge was often only half the measured."}, "notes": ["If p, d or f levels of Tl and Te form a band edge, spin–orbit coupling mixes them, which can shrink the spread between polarisations.", "Coordinates of k are in the reciprocal axes of the conventional cell."], "caution": "The crystal's structure or ground state is in some doubt; see the notes after the results.", "values": {"refractive_index_at_long_wavelengths": 3.63, "electronic_permittivity": 13.2, "refractive_index_at_589_nm": 4.12, "refractive_index_at_589_nm_by_polarisation": {"nearly perpendicular to the bc plane": 3.46, "along b": 4.21, "at 5° from c": 4.63}, "birefringence_at_long_wavelengths": 0.406, "birefringence_at_589_nm": 1.165, "abbe_number": null, "onset_of_direct_absorption_at_1_per_μm_eV": 1.0, "onset_above_band_gap_eV": 0.2, "onset_of_direct_absorption_at_10_per_μm_eV": 1.47, "direct_absorption_at_589_nm_per_μm": 25, "efficiency_of_an_ideal_solar_cell_0.5_μm_thick_by_direct_absorption_percent": 22.2}, "structure": {"cell": {"a": 10.645, "b": 8.373, "c": 5.107, "beta": 116.37}, "sites": [["Tl", "4i", 0.3211, 0, 0.6681], ["Te", "2a", 0, 0, 0], ["Se", "8j", 0.0924, 0.2417, 0.7423]], "relaxed_in": "r²SCAN+rVV10", "starting_structure": "a calculated one, made by putting other elements into a structure from the Materials Project or the Crystallography Open Database and relaxing it with the learned potential PET-OMat"}, "ground_state": {"method": "r²SCAN+rVV10", "program": "dft", "energy_above_hull_meV_per_atom": 13, "magnetic_order": "none"}, "notes_on_the_results": {"notes": ["Every transition is moved up by 0.36 eV, which makes the least direct gap 0.95 eV, as in HSE06. The band gap in HSE06 is 0.80 eV, and without phonons nothing is absorbed between the two.", "The transition across r²SCAN+rVV10's least direct gap, at a point near k = (0.46, 0, 0.28), is allowed: its Kane energy 2|p|²/m is 1.06 eV, as a mean over polarisations.", "Some polarisation reaches 1 per μm at 0.95 eV, and at 1.31 eV all of them do, a spread of 0.36 eV. The first polarisation lies at 12° from a and the last at 37° from c, 88° apart.", "Up to 8 eV, the mean ε₂, smoothed by 0.1 eV, has peaks of 16 at 2.9 eV and 14 at 4.4 eV.", "Light of 589 nm lies above the direct gap, so the index there is the real part of a complex one, which we haven't tested and which can change fast with the wavelength. The mean index doesn't rise from 656 nm to 486, where it is 4.14 and 4.12, so it has no Abbe number.", "Sunlight (AM1.5G) offers 54.7 mA/cm² above the band gap of 0.80 eV, of which a film 500 nm thick on a mirror, with no reflection at its front, absorbs 47.2 by direct transitions. With only the radiative loss of a perfect absorber with that gap, a film's efficiency would be 22.2%.", "The onsets share the error of HSE06's gap. In our tests on 27 semiconductors to which it gave under 1 eV, HSE06 missed the measured gap by 0.2 eV on average.", "The remaining notes are on the crystal's structure and ground state.", "Learned potentials relaxed some other structures of this formula and put them higher, and DFT didn't calculate them, so one may still be lower.", "In r²SCAN+rVV10, a gap as narrow as this crystal's is often half the real one, or less."]}, "run_times": {"this_property": ["HSE06 single point with band energies (7 atoms, 90 k-points, bands at 11 k-points): 25 s on 16 vCPUs (Intel Xeon).", "r²SCAN+rVV10 single point with independent-particle optics (7 atoms, 175 k-points, 90 bands, k·p interpolation between the k-points): 70 s on 4 vCPUs (Intel Xeon).", "r²SCAN+rVV10 single point with independent-particle optics (7 atoms, 175 k-points, 1 k-point for the optics, 12 empty bands): 23 s on 4 vCPUs (AMD EPYC).", "Together these used 13 vCPU-minutes."]}}